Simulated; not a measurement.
{"formula": "MgZn3Se4", "space_group": "P-43m", "property": "point defect", "of": {"defect": "N on Se's site"}, "method": {"name": "HSE06 supercell at one k-point, with the atoms relaxed from where r²SCAN left them after a search in PBEsol, and corrected for its size, with r²SCAN's changes of energy in a larger supercell of 96 atoms", "program": "VASP 6.6.1, with our DFT code for the band gap and the permittivities, and pydefect 0.10.1 for the correction", "known_error": "Only two deep acceptors' levels were checked, which were 0.06 and 0.13 eV deeper than measured; it binds localised holes less deeply than our study in r²SCAN, by up to 2 eV in the widest gaps; those tests had no larger supercell and no relaxation in the hybrid."}, "notes": ["Only the nearest neighbours are listed, so longer bonds may be left out.", "The remaining notes are on the crystal's structure and ground state.", "The gap in r²SCAN is typically 20 to 30% too narrow, by our tests."], "caution": "Some of these results are doubtful; see the notes after them.", "values": {"host_band_gap_eV": 2.63, "stable_charges": [3, 1, -1], "further_charges_may_be_stable": true, "transition_levels": [{"charges": "+3/+1", "above_valence_band_eV": 0.05, "below_conduction_band_eV": 2.58}, {"charges": "+1/-1", "above_valence_band_eV": 0.19, "below_conduction_band_eV": 2.44}]}, "structure": {"cell": {"a": 5.738}, "sites": [["Mg", "1a", 0, 0, 0], ["Zn", "3c", 0, 0.5, 0.5], ["Se", "4e", 0.2562, 0.2562, 0.2562]], "relaxed_in": "r²SCAN", "starting_structure": "an ordered model of a disordered alloy, made by putting other elements into a structure from the Materials Project or the Crystallography Open Database and relaxing it with the learned potential PET-OMat"}, "ground_state": {"method": "r²SCAN", "program": "our DFT code", "energy_above_hull_meV_per_atom": 14, "magnetic_order": "none"}, "notes_on_the_results": {"notes": ["Charges from +3 to −1 were calculated, in a supercell of 48 atoms whose images lie 9.9 Å apart. There, at one mean-value k-point, away from Γ, VASP relaxed 24 defect structures with PBEsol, and then, with r²SCAN, the best at each charge that the defect held. A relaxation stops, often at its first step in the second functional, once it is predicted to gain under 4 meV more in the first or 8 meV in the second, and that gain is counted. One that runs out of steps may have up to 50 meV left. The size correction (after Kumagai and Oba) uses a static permittivity of 8.8.", "VASP then relaxed the perfect cell and six of the defect's structures in HSE06, on the same lattice. The perfect cell's atoms moved by up to 0.01 Å, which gained 0.00 eV, and the defect's structures were given the same moves beforehand. The valence-band top is the perfect cell's highest level, moved by r²SCAN's step from its k-point to the true top, and the gap of 2.6 eV is HSE06's by our DFT code.", "With r²SCAN, VASP also relaxed the states that are stable or nearly so in a larger supercell, of 96 atoms whose images lie 14.1 Å apart, and corrected them likewise. That changed their energies by +0.01 eV at +1, −0.02 eV at 0 and −0.03 eV at −1. HSE06 wasn't run in that cell, and its energies at those charges are given the same changes.", "As the Fermi level rises through the gap, the defect's charge goes from +3 to +1, then −1. (+3/+1) lies 0.05 eV above the valence-band top and 2.58 eV below the conduction-band bottom. It takes more than one electron at once (negative U), and there the charge +2 lies 0.18 eV higher. (+1/−1) lies 0.19 eV above the valence-band top and 2.44 eV below the conduction-band bottom. It takes more than one electron at once, but there the charge 0 lies 0.03 eV higher by a hydrogen-like estimate, so near that a negative U isn't shown.", "Counting from the valence-band top, the study from r²SCAN's energies, in the same gap, has (0/−1) at 0.26 eV. That study's energy at a charge of 0 isn't plain r²SCAN's, whose self-interaction tends to spread a carrier. The trapped hole's energy is taken from its orbital, as calculated in the same structure without that carrier.", "At a charge of −1, it has 3 Zn at 1.97 Å and 1 Mg at 2.02 Å, where Se had 3 Zn at 2.47 Å and 1 Mg at 2.54 Å. At a charge of +1, it has 1 Se at 1.98 Å, 2 Zn at 2.03 Å and 1 Mg at 2.05 Å, where Se had 3 Zn at 2.47 Å and 1 Mg at 2.54 Å (of which 1 Zn is now 4.28 Å away), and lies 1.2 Å off the site, and one Se atom has moved 1.2 Å towards the defect's site. At a charge of +3, it has 1 Se at 1.88 Å, 2 Zn at 2.01 to 2.06 Å and 1 Mg at 2.12 Å, where Se had 3 Zn at 2.47 Å and 1 Mg at 2.54 Å (of which 1 Zn is now 4.03 Å away), and lies 0.9 Å off the site, and one Se atom has moved 1.7 Å towards the defect's site.", "The defect's own relaxation in HSE06 gained 1.13 eV at +3, 0.04 eV at +2, 0.01 eV at +1, 0.01 eV at 0 and 0.00 eV at −1.", "That near the valence-band top, and at so high a charge, (+3/+1) may not lie in the gap at all, given the error of the correction for the cell's size.", "No starting structure put a second hole into the first one's distortion, so a state with two may lie lower than any here, which would deepen its level or add one.", "A charge of 0 came out stable in r²SCAN, and here its energy is only an estimate, so the level that skips it may be false.", "HSE06 often makes so wide a gap too narrow, by a few tenths of an eV or, in the widest, by over 2 eV, so levels may lie further from one edge or both than is given, and one just inside the true gap may be missed.", "Another form of this crystal is 2 meV per atom lower, so this one may be unstable to a distortion that this supercell can't hold."]}, "run_times": {"this_property": ["Our DFT code, r²SCAN single point (8 atoms, 54 k-points): 3 s on 4 vCPUs (AMD EPYC 9R45).", "Our DFT code, HSE06 single point (8 atoms, 54 k-points): 18 s on 16 vCPUs (AMD EPYC).", "Our DFT code, r²SCAN single point with band energies (8 atoms, 5×5×5 k-mesh, bands at 4 k-points): 8 s on 4 vCPUs (AMD EPYC).", "Our DFT code, r²SCAN DFPT Γ-point phonons, permittivity and Born charges with their ground state (8 atoms, 5×5×5 k-mesh, further k-points of its own for the field's response): 76 s on 4 vCPUs (Intel Xeon 6975P-C).", "pydefect, finite-size charge corrections, 40 runs: 2 to 4 s each on 4 vCPUs, summing to 1.7 min.", "Its runs, timed or not, include those on the perfect crystal, and the semilocal search for the defect's structures."]}}